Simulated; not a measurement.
{"formula": "RbLi3(NO3)4", "space_group": "R32", "property": "orbital make-up of the electronic states", "method": {"name": "r²SCAN, with Löwdin's projections of the states", "program": "our DFT code", "known_error": "In our tests on 61 crystals, our DFT code and VASP agreed within 0.05 eV on a centre and 1 point on a share nine times in ten, but another choice of orbitals often changes a share by 10 to 60% of itself, and typically moves a centre by 0.1 eV, or by 0.3 for an early metal's d and 0.7 for a metal's p."}, "notes": ["Our DFT code projects the states on free atoms' orbitals, made orthogonal by Löwdin's method, and our own script averages over energy, so counts and shares are approximate.", "A shell's centre is the mean energy of the middle 80% of its filled states, over all its element's atoms, and its marks are the means around their 10% and 90% points. Its count includes its share of the bonds, so a formally empty shell has one too.", "What a shell has below the lowest energy that is counted, as in the 2s bands of N, O and F, is left out, so its count can be short.", "Energies are from the valence-band top, and states are counted down to −12 eV, or −17 for Rb 4p. A shell may have gaps between its marks, so its centre is a mean and needn't be a level. Weight in a distant band can pull a mark far out, and the centre too.", "The shares of the highest filled and the lowest empty state are means over any states that are degenerate with them. Those within 0.3 eV can differ, since a flatter band nearby can outweigh that state.", "The rest of the states lies in shells that aren't named, such as most elements' outer s, or in no orbital, as between the atoms. Most metals' empty p shells aren't projected on, so their neighbours' counts and shares take in part of that weight.", "These states are calculated without spin–orbit coupling, which would split Rb 4p.", "The remaining notes are on the crystal's structure and ground state.", "The gap in r²SCAN is typically 20 to 30% too narrow, by our tests."], "structure": {"cell": {"a": 9.78, "c": 8.375}, "sites": [["Rb", "3a", 0, 0, 0], ["Li", "9d", 0.5381, 0, 0], ["N", "3b", 0, 0, 0.5], ["N", "9e", 0.4564, 0, 0.5], ["O", "9e", 0.5857, 0, 0.5], ["O", "9e", 0.8717, 0, 0.5], ["O", "18f", -0.0001, 0.2122, 0.7917]], "relaxed_in": "r²SCAN", "starting_structure": "a calculated one from the Alexandria database"}, "values": {"filled_shells": {"Rb 4p": {"electrons_per_atom": 6.0, "centre_eV": -8.58, "lower_mark_eV": -9.5, "upper_mark_eV": -7.4}, "N 2p": {"electrons_per_atom": 1.8, "centre_eV": -8.01, "lower_mark_eV": -9.0, "upper_mark_eV": -7.4}, "O 2p": {"electrons_per_atom": 4.5, "centre_eV": -3.38, "lower_mark_eV": -8.6, "upper_mark_eV": -0.7}}, "shares_within_0.3_eV_of_the_valence_band_top_percent": {"O 2p": 99, "the rest": 1}, "shares_within_0.3_eV_of_the_conduction_band_bottom_percent": {"O 2p": 54, "N 2p": 39, "the rest": 7}, "shares_of_the_highest_filled_state_percent": {"O 2p": 99, "the rest": 1}, "shares_of_the_lowest_empty_state_percent": {"O 2p": 52, "N 2p": 40, "the rest": 8}}, "ground_state": {"method": "r²SCAN", "program": "our DFT code", "energy_above_hull_meV_per_atom": 46, "magnetic_order": "none"}, "notes_on_the_results": {"notes": ["The highest energy at which Rb 4p holds most of the states is −8.66 eV, with no empty range between that and the next filled states."]}, "run_times": {"this_property": ["Our DFT code, r²SCAN single point with density of states (20 atoms, 5×5×5 k-mesh, 10×10×10 k-mesh for the density of states): 38 s on 16 vCPUs (Intel Xeon)."]}}